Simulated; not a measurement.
{"formula": "Bi2Se3", "space_group": "P2_1/m", "property": "band gap", "method": {"name": "HSE06, without phonons or spin–orbit coupling, but for the values that name the coupling", "program": "dft", "known_error": "In our tests on 56 compounds of Tl, Pb or Bi, HSE06 without spin–orbit coupling missed the measured gap by 0.5 eV on average, and was usually too wide."}, "notes": ["HSE06's band edges were sought on its k-mesh, at points where the ground state's bands lie at or near their edges, and where its own levels pointed to a narrower gap. So a place that symmetry doesn't fix is usually taken from those bands, and is only rough.", "The change that spin–orbit coupling makes to the gap is from HSE06 made self-consistent with it.", "The gap with the coupling is the one to compare with measurement.", "In our tests on 16 gaps under 4 eV, HSE06 with the coupling was 0.2 eV narrower than measured on average, and it can be 1 eV narrower in an ionic crystal.", "Coordinates of k are in the reciprocal axes of the conventional cell.", "The remaining notes are on the crystal's structure and ground state.", "The ground state's two gaps alone don't show whether spin–orbit coupling has inverted the bands."], "values": {"band_gap_eV": 1.14, "gap_type": "indirect", "valence_top_at": "near k = (0, 0.27, 0)", "conduction_bottom_at": "Γ", "least_direct_gap_eV": 1.21, "least_direct_gap_at": "Γ", "band_gap_with_spin_orbit_eV": 0.61, "gap_type_with_spin_orbit": "indirect, but nearly direct", "least_direct_gap_with_spin_orbit_eV": 0.63}, "measured": ["Measured on Bi2Se3 (tetradymite, R-3m): band gap 0.27 eV (298 K).", "Measured on Bi2Se3 (quintuple-layer structure, R-3m): band gap 0.3 eV (ARPES).", "Measured on Bi2Se3 (rhombohedral alpha, R-3m): band gap 0.35 eV."], "structure": {"cell": {"a": 7.186, "b": 4.129, "c": 10.518, "beta": 99.43}, "sites": [["Bi", "2e", 0.1417, 0.25, 0.1412], ["Bi", "2e", 0.2668, 0.25, 0.5168], ["Se", "2e", 0.5306, 0.25, 0.3313], ["Se", "2e", 0.7614, 0.25, 0.0248], ["Se", "2e", 0.9483, 0.25, 0.6626]], "relaxed_in": "r²SCAN+rVV10", "starting_structure": "a calculated one from the Open Quantum Materials Database"}, "ground_state": {"method": "r²SCAN+rVV10", "program": "dft", "energy_above_hull_meV_per_atom": 36, "band_gap_eV": 0.93, "band_gap_with_spin_orbit_eV": 0.45, "magnetic_order": "none"}, "notes_on_the_results": {"notes": ["The remaining notes are on the crystal's structure and ground state.", "The crystal lies 36 meV per atom above another structure of this formula, a measured one (COD 9011965) in space group R-3m."]}, "run_times": {"this_property": ["HSE06 single point with band energies, 3 runs (10 atoms, bands at 6 k-points): from 19 s (18 k-points) to 62 s (70 k-points) on 16 vCPUs (AMD EPYC), summing to 1.7 min.", "HSE06+SOC single point with band energies (10 atoms, 30 k-points, bands at 1 k-point): 2.2 min on 32 vCPUs (AMD EPYC).", "Together these used 97 vCPU-minutes."]}}